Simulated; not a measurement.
{"formula": "K3Nb2S11", "space_group": "C2/c", "property": "Bader charges", "method": {"name": "r²SCAN+rVV10, with Bader's analysis of the density", "program": "our DFT code", "known_error": "In our tests on over 100 crystals, our DFT code's and VASP's mean charges of an element differed by 0.01 e in the median, and by about 0.3 e at most, in perchlorates, where our DFT code's match a calculation with all the electrons."}, "notes": ["Sites are numbered by element in the order of the structure's list, and are given only where an element's atoms differ by 0.05 e or more.", "A Bader charge is not an oxidation state: in a salt it's usually smaller, and in an alloy it also counts how the atoms share the space.", "Our own script averages the atoms' charges, and gives any maximum of the density on a bond between two like atoms of a non-metal or metalloid to those atoms.", "The remaining notes are on the crystal's structure and ground state.", "The gap in r²SCAN+rVV10 is typically 20 to 30% too narrow, by our tests."], "structure": {"cell": {"a": 35.596, "b": 7.815, "c": 12.116, "beta": 100.7}, "sites": [["K", "8f", 0.0327, 0.1804, 0.0921], ["K", "8f", 0.1173, 0.2742, 0.8297], ["K", "8f", 0.2086, 0.3457, 0.2581], ["Nb", "8f", 0.0818, 0.2017, 0.4259], ["Nb", "8f", 0.1778, 0.2157, 0.5838], ["S", "8f", 0.0381, 0.4446, 0.4281], ["S", "8f", 0.0446, 0.0157, 0.8505], ["S", "8f", 0.0496, 0.3064, 0.5773], ["S", "8f", 0.1051, 0.3297, 0.2684], ["S", "8f", 0.1189, 0.0432, 0.5968], ["S", "8f", 0.1326, 0.4549, 0.5526], ["S", "8f", 0.1399, 0.1406, 0.3536], ["S", "8f", 0.164, 0.095, 0.0553], ["S", "8f", 0.184, 0.4941, 0.4987], ["S", "8f", 0.2037, 0.2376, 0.7649], ["S", "8f", 0.2344, 0.1366, 0.502]], "relaxed_in": "r²SCAN+rVV10", "starting_structure": "a measured one from the Crystallography Open Database"}, "values": {"mean_charges_e": {"K": 0.85, "Nb": 1.93, "S": -0.58}, "charges_of_unlike_sites_e": {"S1": -0.51, "S2": -0.96, "S3": -0.52, "S4": -0.53, "S5": -0.53, "S6": -0.53, "S7": -0.48, "S8": -0.45, "S9": -0.47, "S10": -0.9, "S11": -0.52}, "mean_basin_volumes_Å3": {"K": 21.5, "Nb": 12.1, "S": 29.0}}, "ground_state": {"method": "r²SCAN+rVV10", "program": "our DFT code", "energy_above_hull_meV_per_atom": 3, "magnetic_order": "none"}, "run_times": {"this_property": ["Our DFT code, r²SCAN+rVV10 single point with Bader charges (64 atoms, 30 k-points): 77 s on 16 vCPUs (AMD EPYC)."]}}